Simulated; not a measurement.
{"formula": "MgAl2O4", "space_group": "Fd-3m", "property": "the electronic and static permittivities, Born charges and optical vibrations at Γ", "method": {"name": "the dielectric response, starting from the crystal as relaxed in HSEsol", "program": "our DFT code", "run_in": "HSEsol", "as_run": ["Our DFT code calculated the response to a field and the vibrations at Γ by perturbation theory in HSEsol, for the relaxed crystal."], "by_quantity": ["birefringence: HSEsol, of the electrons alone, at long wavelengths; in size", "refractive index: HSEsol, of the electrons alone, at long wavelengths"], "in_general": "Perturbation theory gives the electronic permittivity and, except in most magnets, the Born charges. Where it can't take the ground state's functional, another stands in. Harmonic vibrations give the ions' part. Against measurements, r²SCAN's electronic permittivity was typically 5% off (HSE06's 2%), at worst 31% high or 66% low, and the top frequency 3%. Across 120 crystals, r²SCAN's static permittivity was typically 4% off below 20, and 21% above. Our DFT code gives the electrons' response and force constants. A repeat uses VASP. Our own scripts take slopes where runs give only forces or Berry phases, impose symmetry and sum rules, find the modes, and apply Gonze and Lee's formulas."}, "notes": ["Our DFT code calculated the response to a field and the vibrations at Γ by perturbation theory in HSEsol, for the relaxed crystal."], "values": {"electronic_permittivity": 2.88, "static_permittivity": 7.8, "refractive_index": 1.696, "birefringence": 0, "lowest_optical_vibration_at_Γ_in_cm⁻¹": 267, "highest_vibration_at_Γ_without_the_longitudinal_shift_in_cm⁻¹": 781, "highest_vibration_at_Γ_with_the_longitudinal_shift_in_cm⁻¹": 869}, "structure": {"origin_choice": 2, "cell": {"a": 8.034}, "sites": [["Mg", "8a", 0.125, 0.125, 0.125], ["Al", "16d", 0.5, 0.5, 0.5], ["O", "32e", 0.2636, 0.2636, 0.2636]], "relaxed_in": "HSEsol", "starting_structure": "a measured one from the Crystallography Open Database"}, "notes_on_the_results": {"notes": ["Electronic permittivity ε∞, with the ions held: 2.88. Well below the gap and above the vibrations, the mean gives a refractive index of 1.696.", "Born charges in e, as means over directions: Mg +2.02, Al +2.80 (principal values +2.52, +2.52 and +3.36), O −1.90.", "Static permittivity, with the ions free and the cell held: 7.77. Of the 4.89 that the ions add to the mean, 3.98 comes from the vibration at 490 cm⁻¹ (kinetic energy 53% Al and 42% O) and 0.56 from that at 689 cm⁻¹ (60% O and 38% Al). The lowest vibration that adds 0.1 or more is at 310 cm⁻¹ (51% Mg, 26% Al and 23% O), and adds 0.31. The polar vibrations' mean frequency, weighted by what each adds and taken over inverse squares, is 481 cm⁻¹.", "Optical vibrations at Γ, without the longitudinal shift, in cm⁻¹: 267 (×3), 310* (×3), 318 (×3), 352 (×3), 404 (×2), 415 (×2), 471 (×3), 490* (×3), 569 (×3), 590* (×3), 612 (×2), 672, 681 (×3), 689* (×3), 764, 781. Those marked * are infrared-active. The lowest one's kinetic energy is 78% Al and 22% O, and the highest one's 100% O. With the field that a long polar wave brings, the highest frequency in any direction is 869 cm⁻¹, and that vibration's kinetic energy is 56% O and 37% Al."]}, "run_times": {"this_calculation": ["Our DFT code, HSEsol DFPT Γ-point phonons with their ground state (14 atoms, 4×4×4 k-mesh): 6.6 min on 16 vCPUs (Intel Xeon).", "Our DFT code, HSEsol single point (14 atoms, 3×3×3 k-mesh): 17 s on 16 vCPUs (Intel Xeon).", "Our DFT code, HSEsol DFPT permittivity and Born charges with their ground state (14 atoms, 3×3×3 k-mesh, 4×4×4 k-mesh for the field's response in a reduced basis, 3×3×3 k-mesh for the exact exchange in that response): 2.2 min on 16 vCPUs (Intel Xeon).", "Together these used 2.4 vCPU-hours."]}}